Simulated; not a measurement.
{"formula": "BaScV2O8", "space_group": "P-3m1", "property": "optical response and colour of a metal", "method": {"name": "r²SCAN", "program": "dft", "known_error": "In our tests on 21 metals, its reflectance near 633 nm missed the measured one by 4 percentage points in the median, but by 19 to 28 in copper, TiN and AuAl₂, and in an earlier test by 38 in VN."}, "notes": ["The spectrum is that of independent particles, without local fields or spin–orbit coupling. The free electrons' damping isn't calculated, but taken as 0.1 eV. The transitions between bands are smeared by 0.1 eV, and their lifetimes, which would smooth peaks and dips, are left out.", "A reflectance is a flat surface's at normal incidence, and the colour is that of its mirror reflection in daylight. They and ε are means over polarisations. The film is free-standing and has that mean ε, and the sunlight is AM1.5G. The sphere is far smaller than the wavelength, and a value for a range is a mean over photon energy.", "These are the figures of the magnetic order that is given, and can change much with that order. The plasma energy and colour can be far off if the moments are false.", "The lowest plasmon is taken as the first energy at which ε₁ rises through zero with an ε₂ under 2, or under 5 if that zero is sharp. The strongest peak of energy loss can lie far higher.", "The remaining notes are on the crystal's structure and ground state.", "r²SCAN can give a metal moments that are too large, or that the real one lacks, and can choose the wrong order."], "caution": "The crystal's structure or ground state is in some doubt; see the notes after the results.", "values": {"unscreened_plasma_energy_of_free_electrons_eV": 1.1, "least_unscreened_plasma_energy_over_polarisations_eV": 0.81, "polarisation_of_plasmon_and_onset": "across c", "lowest_plasmon_eV": 0.96, "interband_onset_eV": null, "width_of_clear_window_above_plasmon_eV": 3.22, "reflectance_percent": {"450 nm": 10, "550 nm": 10, "633 nm": 9, "650 nm": 9}, "permittivity_at_633_nm": {"ε1": 3.4, "ε2": 0.14}, "interband_ε2": {"0.5 eV": 4.2, "0.75 eV": 0.4, "1 eV": 0.29, "1.25 eV": 0.2, "1.5 eV": 0.15, "2 eV": 0.14, "3 eV": 0.22, "5 eV": 3.1}, "colour_CIELAB": {"L*": 38, "a*": -4, "b*": 0, "C*": 4}, "sunlight_absorbed_by_an_opaque_piece_percent": 86, "daylight_through_a_10_nm_film_percent": 95, "width_of_hyperbolic_range_eV": 0.18, "absorption_of_a_small_sphere_in_water_um2_per_um3": {"400 to 700 nm": 1.6, "700 to 1350 nm": 1.4}, "mean_interband_ε2_from_800_to_2500_nm": 0.59}, "structure": {"cell": {"a": 5.589, "c": 7.33}, "sites": [["Ba", "1a", 0, 0, 0], ["Sc", "1b", 0, 0, 0.5], ["V", "2d", "1/3", "2/3", 0.2447], ["O", "2d", "1/3", "2/3", 0.0183], ["O", "6i", 0.1647, 0.8353, 0.3183]], "relaxed_in": "r²SCAN", "starting_structure": "a calculated one from the Alexandria database"}, "ground_state": {"method": "r²SCAN", "program": "dft", "energy_above_hull_meV_per_atom": 123, "magnetic_order": "ferromagnetic", "kind_of_order_is_decided_in_this_method": false}, "notes_on_the_results": {"notes": ["The free electrons' plasma energy is 1.10 eV (1.2 across c and 0.8 along c). The plasmon is given for light polarised across c, where the crystal conducts best. With the transitions between bands, the lowest plasmon lies at 0.96 eV, where that polarisation's ε₁ rises through zero and ε₂, with the free electrons' part, is 0.54. By axis, the lowest plasmons are: 0.96 eV across c and 0.68 eV along c.", "Up to 8 eV, the mean ε₂ of the transitions between bands has local peaks of 0.63 at 2.6 eV, 4.3 at 4.7 eV and 4.3 at 6.2 eV. For light polarised across c, the ε₂ of the transitions between bands is already over 1 at 0.3 eV, the lowest energy that is looked at, so no onset is given. But it falls under 1 higher up. Counting only energies below 5 eV, it stays there longest from 0.67 eV, and that stretch ends at 4.18 eV. It stays under 1 from the plasmon up to 4.18 eV, which is a clear window of 3.22 eV.", "At 633 nm, depending on the polarisation, it reflects 8% across c and 11% along c, a contrast of 3 points.", "Between 0.5 and 5 eV, a small sphere of it in water absorbs with its most prominent peak at 0.74 eV, where its cross-section for each volume is 56 μm² per μm³ and ε is −3.3 + 0.90i for the polarisation that absorbs most. The sphere's plasmon needs ε₁ near −3.5 and a small ε₂.", "From 0.72 eV to 0.90 eV the crystal is hyperbolic: ε₁ is negative for one polarisation and positive for another, and in both larger in size than ε₂. The loss matters least at 0.77 eV, where ε is −2.7 + 0.75i across c and 1.1 + 0.32i along c. Its lower end is set by the positive ε₁, and just beyond it ε is 0.45 + 0.52i along c. Its upper end is set by the negative ε₁, and just beyond it ε is −0.50 + 0.52i across c.", "The remaining notes are on the crystal's structure and ground state.", "The magnetic order is undecided, since a rougher run with opposed spins, which are slight within the atomic spheres, ended near or below parallel spins and wasn't followed up.", "The ground state's Fermi level lies about 0.4 eV below a gap of about 3.4 eV, with 1 hole between them for every 12 atoms. The crystal's carriers and moments are those of holes in its anions' p bands. A functional without exact exchange spreads such holes too far, and so can a hybrid on the same symmetric structure. A real crystal would probably trap them, on single anions or in bonds between two, and not be a magnetic metal."]}, "run_times": {"this_property": ["r²SCAN single point with independent-particle optics (12 atoms, 525 k-points, 128 bands, k·p interpolation between the k-points, spin-polarised): 45 s on 16 vCPUs (AMD EPYC)."]}}